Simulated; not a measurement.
{"formula": "ScCuGe", "space_group": "Pnma", "property": "orbital make-up of the electronic states", "method": {"name": "r²SCAN, with Löwdin's projections of the states", "program": "our DFT code", "known_error": "In our tests on 61 crystals, our DFT code and VASP agreed within 0.05 eV on a centre and 1 point on a share nine times in ten, but another choice of orbitals often changes a share by 10 to 60% of itself, and typically moves a centre by 0.1 eV, or by 0.3 for an early metal's d and 0.7 for a metal's p."}, "notes": ["Our DFT code projects the states on free atoms' orbitals, made orthogonal by Löwdin's method, and our own script averages over energy, so counts and shares are approximate.", "A shell's centre is the mean energy of the middle 80% of its filled states, over all its element's atoms, and its marks are the means around their 10% and 90% points. Its count includes its share of the bonds, so a formally empty shell has one too.", "Energies are from the Fermi level, and states are counted down to −12 eV, or −17 for Sc 3d, Ge 4s and Ge 4p. A shell may have gaps between its marks, so its centre is a mean and needn't be a level. Weight in a distant band can pull a mark far out, and the centre too.", "Densities of states are of both spins, and are converged to about 5%, except beside narrow peaks and in dips. Those at the Fermi level are averaged over about 0.1 eV, so beside a steep edge they take in its tail.", "The rest of the states lies in shells that aren't named, such as most elements' outer s, or in no orbital, as between the atoms. Most metals' empty p shells aren't projected on, so their neighbours' counts and shares take in part of that weight.", "The d shell of Sc is wide enough to take in part of the neighbours' states, so its weight in the filled states and at the Fermi level can be too high."], "caution": "The crystal's structure or ground state is in some doubt; see the notes after the results.", "values": {"filled_shells": {"Sc 3d": {"electrons_per_atom": 1.9, "centre_eV": -2.24, "lower_mark_eV": -6.6, "upper_mark_eV": -0.5}, "Cu 3d": {"electrons_per_atom": 9.7, "centre_eV": -3.6, "lower_mark_eV": -4.5, "upper_mark_eV": -2.5}, "Ge 4s": {"electrons_per_atom": 1.4, "centre_eV": -9.21, "lower_mark_eV": -10.4, "upper_mark_eV": -4.9}, "Ge 4p": {"electrons_per_atom": 3.6, "centre_eV": -3.06, "lower_mark_eV": -5.5, "upper_mark_eV": -0.9}}, "states_at_the_fermi_level_per_eV_per_atom": 0.2, "mean_states_per_eV_per_atom_in_ranges_from_the_fermi_level": {"−1.5 to 0 eV": 0.5, "−0.3 to 0 eV": 0.2, "0 to 0.3 eV": 0.21, "0 to 1.5 eV": 0.47}, "shares_at_the_fermi_level_percent": {"Sc 3d": 67, "Ge 4p": 13, "Cu 3d": 8, "Ge 4s": 1, "the rest": 12}, "states_at_the_fermi_level_per_eV_per_atom_of_its_element": {"Sc 3d": 0.4, "Cu 3d": 0.048, "Ge 4s": 0.004, "Ge 4p": 0.077}}, "structure": {"cell": {"a": 6.634, "b": 3.988, "c": 7.354}, "sites": [["Sc", "4c", 0.0141, 0.25, 0.1943], ["Cu", "4c", 0.1471, 0.25, 0.5633], ["Ge", "4c", 0.2626, 0.25, 0.8875]], "relaxed_in": "r²SCAN", "starting_structure": "a calculated one from the Open Quantum Materials Database"}, "ground_state": {"method": "r²SCAN", "program": "our DFT code", "energy_above_hull_meV_per_atom": 14, "magnetic_order": "none"}, "notes_on_the_results": {"notes": ["Within 1.5 eV of the Fermi level the density of states, per eV and atom and averaged over about 0.1 eV, is highest (0.82) at −1.35 eV. Within 1.5 eV of the Fermi level it is lowest (0.18) at +0.10 eV.", "The remaining notes are on the crystal's structure and ground state.", "The crystal lies 14 meV per atom above another structure of this formula, one built by analogy with a form of ScAuGe, in space group P6_3mc.", "Another structure of this formula, one from the Materials Project in space group P-62m, lies 13 meV per atom below the crystal."]}, "run_times": {"this_property": ["Our DFT code, r²SCAN single point with density of states (12 atoms, 270 k-points, 1,530-point k-mesh for the density of states): 45 s on 16 vCPUs (Intel Xeon)."]}}